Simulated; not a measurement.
{"material": "amorphous Dy₀.₇Ga₀.₃O₁.₅ on 4H-SiC", "family": "amorphous insulators on GaN and silicon carbide", "design": {"channel": "4H-SiC", "host": "Dy", "guest": "Ga", "share": 0.3, "nitrogen": 0}, "what": "one periodic stack of amorphous Dy₀.₇Ga₀.₃O₁.₅ and 4H-SiC(0001), with two interfaces", "formula": "Dy28Ga12C120H24O72Si120", "method": "Quenched from the melt with the learned potential PET-MAD, and partly relaxed in r²SCAN (our DFT code) with the channel's inner planes held. The barriers use this stack's line-up, HSE06 edges for the channel, and dielectric-dependent PBE0 edges for the vibrating glass. The channel is two mirrored halves, whose backs are capped with hydrogen and face each other across a gap.", "check_against_measurements": {"summary": "Barriers for holes were compared with 18 photoemission values from three groups, mostly of simple oxides on GaN. A change of insulator within one group's values was 0.63 eV off, against 1.03 eV for predicting no change, but among the metal oxides alone it was hardly better than predicting no change. Barriers for electrons failed the same check (1.6 eV off, no better than no change), and oxynitrides, the interface's own dipole and the other properties are unchecked.", "properties": {"barrier for holes": {"bar": "missed, with an error in a change of 0.63 eV, where 0.5 was allowed and predicting no change gives 1.03", "least_change_taken_as_resolved": "0.65 eV"}}, "failed": {"barrier for electrons": "an error in a change of 1.63 eV, against a bar of 0.50 and 1.60 for predicting no change"}}, "known_limit": "Against 12 measured cases on GaN and SiC, ten of this method's conduction edges were within about 0.8 eV, as often high as low. MgO's was about 3 eV too low, and that of an oxide of Al and Ti 1.5 eV too high. So a change in the barrier for electrons between insulators was no better than predicting none. Where our DFT code holds a lanthanide's 4f shell in the core, it uses pslibrary's PAW files with an added f projector. That projector was set by agreement with VASP, so a repeat in VASP isn't wholly independent.", "caveats": ["The learned potential treated Dy as Y. DFT has Dy with its 4f shell in the core, so the edges leave out any 4f levels.", "By our own rule, a cell is partly crystallised if its cations' strongest Bragg peak is over half a perfect crystal's. Glassy ones have 0.15 to 0.4 of it, and some lie between.", "The hybrid's gaps of these glasses can miss those of real films by about 2 eV either way. Silica's is 9.9 eV against a measured 8.9 (Afanas'ev and Stesmans, 2000), and MgO's barriers on GaN are 2.3 eV for holes and 0.1 for electrons, against a measured 1.2 and 2.8 (Supardan and colleagues, 2019)."], "quench_ps": 13.8, "partly_crystallised": false, "strongest_bragg_peak_of_the_cations": 0.297, "barriers_ev": {"electrons": -0.421, "holes": 2.755}, "r2scan_gap_at_one_k_point_ev": 2.067, "largest_force_left_ev_angstrom": 0.106, "structure_from_learned_potential": {"lattice_angstrom": [[9.228, 5.328, 0.0], [-9.228, 5.328, 0.0], [0.0, 0.0, 45.552]], "sites_fractional": [["Si", 0.0016, 0.5038, 0.6004], ["Si", 0.1671, 0.8351, 0.6024], ["Si", 0.9987, 0.0009, 0.6025], ["Si", 0.1709, 0.3412, 0.6026], ["Si", 0.3359, 0.6731, 0.6008], ["Si", 0.3305, 0.1698, 0.6019], ["Si", 0.5046, 0.5044, 0.6011], ["Si", 0.6658, 0.8339, 0.6023], ["Si", 0.4956, 0.003, 0.6019], ["Si", 0.6658, 0.3317, 0.6003], ["Si", 0.8339, 0.6699, 0.6011], ["Si", 0.8334, 0.1667, 0.6021], ["C", 0.1677, 0.6693, 0.5875], ["C", 0.3307, 0.0027, 0.5877], ["C", 0.1644, 0.1702, 0.5885], ["C", 0.3362, 0.5048, 0.5879], ["C", 0.5021, 0.8382, 0.5881], ["C", 0.4996, 0.3338, 0.5878], ["C", 0.6694, 0.671, 0.5874], ["C", 0.8325, 0.9999, 0.5883], ["C", 0.6665, 0.1661, 0.5877], ["C", 0.833, 0.5019, 0.5876], ["C", 0.0006, 0.8355, 0.5883], ["C", 0.001, 0.3355, 0.5884], ["Si", 0.1669, 0.6673, 0.5462], ["Si", 0.3327, 0.0005, 0.5465], ["Si", 0.166, 0.1672, 0.5468], ["Si", 0.3335, 0.5005, 0.5464], ["Si", 0.5007, 0.8343, 0.5465], ["Si", 0.4996, 0.3329, 0.5463], ["Si", 0.6673, 0.6678, 0.5462], ["Si", 0.833, 0.9996, 0.5467], ["Si", 0.6664, 0.1662, 0.5463], ["Si", 0.8332, 0.5004, 0.5461], ["Si", 0.0002, 0.834, 0.5466], ["Si", 0.0003, 0.3335, 0.5466], ["C", 0.1667, 0.5, 0.5326], ["C", 0.3333, 0.8333, 0.5326], ["C", 0.1667, 1.0, 0.5326], ["C", 0.3333, 0.3333, 0.5326], ["C", 0.5, 0.6667, 0.5326], ["C", 0.5, 0.1667, 0.5326], ["C", 0.6667, 0.5, 0.5326], ["C", 0.8333, 0.8333, 0.5326], ["C", 0.6667, 1.0, 0.5326], ["C", 0.8333, 0.3333, 0.5326], ["C", 0.0, 0.6667, 0.5326], ["C", 0.0, 0.1667, 0.5326], ["Si", 0.1667, 0.5, 0.491], ["Si", 0.3333, 0.8333, 0.491], ["Si", 0.1667, 1.0, 0.491], ["Si", 0.3333, 0.3333, 0.491], ["Si", 0.5, 0.6667, 0.491], ["Si", 0.5, 0.1667, 0.491], ["Si", 0.6667, 0.5, 0.491], ["Si", 0.8333, 0.8333, 0.491], ["Si", 0.6667, 1.0, 0.491], ["Si", 0.8333, 0.3333, 0.491], ["Si", 0.0, 0.6667, 0.491], ["Si", 0.0, 0.1667, 0.491], ["C", 0.1667, 0.6667, 0.4772], ["C", 0.3333, 0.0, 0.4772], ["C", 0.1667, 0.1667, 0.4772], ["C", 0.3333, 0.5, 0.4772], ["C", 0.5, 0.8333, 0.4772], ["C", 0.5, 0.3333, 0.4772], ["C", 0.6667, 0.6667, 0.4772], ["C", 0.8333, 0.0, 0.4772], ["C", 0.6667, 0.1667, 0.4772], ["C", 0.8333, 0.5, 0.4772], ["C", 0.0, 0.8333, 0.4772], ["C", 0.0, 0.3333, 0.4772], ["Si", 0.1667, 0.6667, 0.4358], ["Si", 0.3333, 0.0, 0.4358], ["Si", 0.1667, 0.1667, 0.4358], ["Si", 0.3333, 0.5, 0.4358], ["Si", 0.5, 0.8333, 0.4358], ["Si", 0.5, 0.3333, 0.4358], ["Si", 0.6667, 0.6667, 0.4358], ["Si", 0.8333, 0.0, 0.4358], ["Si", 0.6667, 0.1667, 0.4358], ["Si", 0.8333, 0.5, 0.4358], ["Si", 0.0, 0.8333, 0.4358], ["Si", 0.0, 0.3333, 0.4358], ["C", 1.0, 0.5, 0.4221], ["C", 0.1667, 0.8333, 0.4221], ["C", 0.0, 0.0, 0.4221], ["C", 0.1667, 0.3333, 0.4221], ["C", 0.3333, 0.6667, 0.4221], ["C", 0.3333, 0.1667, 0.4221], ["C", 0.5, 0.5, 0.4221], ["C", 0.6667, 0.8333, 0.4221], ["C", 0.5, 1.0, 0.4221], ["C", 0.6667, 0.3333, 0.4221], ["C", 0.8333, 0.6667, 0.4221], ["C", 0.8333, 0.1667, 0.4221], ["Si", 1.0, 0.5, 0.3805], ["Si", 0.1667, 0.8333, 0.3805], ["Si", 0.0, 0.0, 0.3805], ["Si", 0.1667, 0.3333, 0.3805], ["Si", 0.3333, 0.6667, 0.3805], ["Si", 0.3333, 0.1667, 0.3805], ["Si", 0.5, 0.5, 0.3805], ["Si", 0.6667, 0.8333, 0.3805], ["Si", 0.5, 1.0, 0.3805], ["Si", 0.6667, 0.3333, 0.3805], ["Si", 0.8333, 0.6667, 0.3805], ["Si", 0.8333, 0.1667, 0.3805], ["C", 0.1667, 0.6667, 0.3667], ["C", 0.3333, 0.0, 0.3667], ["C", 0.1667, 0.1667, 0.3667], ["C", 0.3333, 0.5, 0.3667], ["C", 0.5, 0.8333, 0.3667], ["C", 0.5, 0.3333, 0.3667], ["C", 0.6667, 0.6667, 0.3667], ["C", 0.8333, 0.0, 0.3667], ["C", 0.6667, 0.1667, 0.3667], ["C", 0.8333, 0.5, 0.3667], ["C", 0.0, 0.8333, 0.3667], ["C", 0.0, 0.3333, 0.3667], ["H", 0.1667, 0.6667, 0.3432], ["H", 0.3333, 0.0, 0.3432], ["H", 0.1667, 0.1667, 0.3432], ["H", 0.3333, 0.5, 0.3432], ["H", 0.5, 0.8333, 0.3432], ["H", 0.5, 0.3333, 0.3432], ["H", 0.6667, 0.6667, 0.3432], ["H", 0.8333, 0.0, 0.3432], ["H", 0.6667, 0.1667, 0.3432], ["H", 0.8333, 0.5, 0.3432], ["H", 0.0, 0.8333, 0.3432], ["H", 0.0, 0.3333, 0.3432], ["Si", 0.9983, 0.5023, 0.9996], ["Si", 0.1663, 0.835, 0.9989], ["Si", 0.9998, 0.0006, 0.0001], ["Si", 0.162, 0.3301, 0.9999], ["Si", 0.3312, 0.6614, 0.9999], ["Si", 0.3352, 0.1685, 0.0004], ["Si", 0.4986, 0.4983, 0.9997], ["Si", 0.6648, 0.8353, 0.9984], ["Si", 0.4982, 0.0024, 0.9992], ["Si", 0.6668, 0.3331, 0.0016], ["Si", 0.8301, 0.6644, 0.9997], ["Si", 0.8321, 0.1686, 0.9988], ["C", 0.1668, 0.668, 0.0129], ["C", 0.3315, 0.0002, 0.0134], ["C", 0.1668, 0.1663, 0.0139], ["C", 0.3317, 0.4966, 0.0138], ["C", 0.4975, 0.8329, 0.0129], ["C", 0.5004, 0.3345, 0.0142], ["C", 0.664, 0.6675, 0.0126], ["C", 0.832, 0.0009, 0.0129], ["C", 0.666, 0.1657, 0.0138], ["C", 0.8325, 0.5001, 0.0145], ["C", 0.9989, 0.8325, 0.0133], ["C", 0.9977, 0.3343, 0.0133], ["Si", 0.1667, 0.6671, 0.0548], ["Si", 0.3327, 0.9997, 0.055], ["Si", 0.1668, 0.1666, 0.0552], ["Si", 0.3332, 0.4994, 0.0552], ["Si", 0.4997, 0.8333, 0.0547], ["Si", 0.4999, 0.3337, 0.0555], ["Si", 0.6661, 0.667, 0.0547], ["Si", 0.8328, 0.0002, 0.0548], ["Si", 0.6668, 0.1662, 0.0552], ["Si", 0.8335, 0.5001, 0.0555], ["Si", 0.0, 0.8332, 0.0549], ["Si", 0.9993, 0.3334, 0.0549], ["C", 0.1667, 0.5, 0.069], ["C", 0.3333, 0.8333, 0.069], ["C", 0.1667, 1.0, 0.069], ["C", 0.3333, 0.3333, 0.069], ["C", 0.5, 0.6667, 0.069], ["C", 0.5, 0.1667, 0.069], ["C", 0.6667, 0.5, 0.069], ["C", 0.8333, 0.8333, 0.069], ["C", 0.6667, 1.0, 0.069], ["C", 0.8333, 0.3333, 0.069], ["C", 0.0, 0.6667, 0.069], ["C", 0.0, 0.1667, 0.069], ["Si", 0.1667, 0.5, 0.1105], ["Si", 0.3333, 0.8333, 0.1105], ["Si", 0.1667, 1.0, 0.1105], ["Si", 0.3333, 0.3333, 0.1105], ["Si", 0.5, 0.6667, 0.1105], ["Si", 0.5, 0.1667, 0.1105], ["Si", 0.6667, 0.5, 0.1105], ["Si", 0.8333, 0.8333, 0.1105], ["Si", 0.6667, 1.0, 0.1105], ["Si", 0.8333, 0.3333, 0.1105], ["Si", 0.0, 0.6667, 0.1105], ["Si", 0.0, 0.1667, 0.1105], ["C", 0.1667, 0.6667, 0.1244], ["C", 0.3333, 0.0, 0.1244], ["C", 0.1667, 0.1667, 0.1244], ["C", 0.3333, 0.5, 0.1244], ["C", 0.5, 0.8333, 0.1244], ["C", 0.5, 0.3333, 0.1244], ["C", 0.6667, 0.6667, 0.1244], ["C", 0.8333, 0.0, 0.1244], ["C", 0.6667, 0.1667, 0.1244], ["C", 0.8333, 0.5, 0.1244], ["C", 0.0, 0.8333, 0.1244], ["C", 0.0, 0.3333, 0.1244], ["Si", 0.1667, 0.6667, 0.1658], ["Si", 0.3333, 0.0, 0.1658], ["Si", 0.1667, 0.1667, 0.1658], ["Si", 0.3333, 0.5, 0.1658], ["Si", 0.5, 0.8333, 0.1658], ["Si", 0.5, 0.3333, 0.1658], ["Si", 0.6667, 0.6667, 0.1658], ["Si", 0.8333, 0.0, 0.1658], ["Si", 0.6667, 0.1667, 0.1658], ["Si", 0.8333, 0.5, 0.1658], ["Si", 0.0, 0.8333, 0.1658], ["Si", 0.0, 0.3333, 0.1658], ["C", 1.0, 0.5, 0.1795], ["C", 0.1667, 0.8333, 0.1795], ["C", 0.0, 0.0, 0.1795], ["C", 0.1667, 0.3333, 0.1795], ["C", 0.3333, 0.6667, 0.1795], ["C", 0.3333, 0.1667, 0.1795], ["C", 0.5, 0.5, 0.1795], ["C", 0.6667, 0.8333, 0.1795], ["C", 0.5, 1.0, 0.1795], ["C", 0.6667, 0.3333, 0.1795], ["C", 0.8333, 0.6667, 0.1795], ["C", 0.8333, 0.1667, 0.1795], ["Si", 1.0, 0.5, 0.2211], ["Si", 0.1667, 0.8333, 0.2211], ["Si", 0.0, 0.0, 0.2211], ["Si", 0.1667, 0.3333, 0.2211], ["Si", 0.3333, 0.6667, 0.2211], ["Si", 0.3333, 0.1667, 0.2211], ["Si", 0.5, 0.5, 0.2211], ["Si", 0.6667, 0.8333, 0.2211], ["Si", 0.5, 1.0, 0.2211], ["Si", 0.6667, 0.3333, 0.2211], ["Si", 0.8333, 0.6667, 0.2211], ["Si", 0.8333, 0.1667, 0.2211], ["C", 0.1667, 0.6667, 0.2349], ["C", 0.3333, 0.0, 0.2349], ["C", 0.1667, 0.1667, 0.2349], ["C", 0.3333, 0.5, 0.2349], ["C", 0.5, 0.8333, 0.2349], ["C", 0.5, 0.3333, 0.2349], ["C", 0.6667, 0.6667, 0.2349], ["C", 0.8333, 0.0, 0.2349], ["C", 0.6667, 0.1667, 0.2349], ["C", 0.8333, 0.5, 0.2349], ["C", 0.0, 0.8333, 0.2349], ["C", 0.0, 0.3333, 0.2349], ["H", 0.1667, 0.6667, 0.2584], ["H", 0.3333, 0.0, 0.2584], ["H", 0.1667, 0.1667, 0.2584], ["H", 0.3333, 0.5, 0.2584], ["H", 0.5, 0.8333, 0.2584], ["H", 0.5, 0.3333, 0.2584], ["H", 0.6667, 0.6667, 0.2584], ["H", 0.8333, 0.0, 0.2584], ["H", 0.6667, 0.1667, 0.2584], ["H", 0.8333, 0.5, 0.2584], ["H", 0.0, 0.8333, 0.2584], ["H", 0.0, 0.3333, 0.2584], ["O", 0.0547, 0.1307, 0.9087], ["O", 0.5277, 0.6784, 0.8134], ["Dy", 0.9738, 0.6415, 0.795], ["Ga", 0.6177, 0.5692, 0.8247], ["Dy", 0.6268, 0.9783, 0.7351], ["O", 0.0439, 0.2776, 0.7546], ["O", 0.4037, 0.5985, 0.7507], ["Ga", 0.1041, 0.9402, 0.8472], ["Ga", 0.9884, 0.6949, 0.9434], ["O", 0.2063, 0.1254, 0.7631], ["O", 0.834, 0.6627, 0.6381], ["O", 0.3489, 0.1773, 0.9642], ["Dy", 0.1699, 0.0422, 0.9315], ["Dy", 0.3716, 0.9356, 0.8403], ["O", 0.3169, 0.7015, 0.8412], ["Ga", 0.0306, 0.3059, 0.7944], ["O", 0.4764, 0.0701, 0.8801], ["Dy", 0.5041, 0.2884, 0.8763], ["O", 0.2161, 0.6684, 0.7822], ["Dy", 0.8454, 0.018, 0.9325], ["O", 0.4923, 0.4834, 0.9627], ["O", 0.3896, 0.8841, 0.7415], ["O", 0.9464, 0.1396, 0.8166], ["O", 0.989, 0.9952, 0.6386], ["O", 0.9212, 0.9011, 0.8553], ["Dy", 0.1479, 0.6246, 0.8778], ["O", 0.6607, 0.8222, 0.6391], ["O", 0.8506, 0.5004, 0.7527], ["O", 0.6407, 0.6168, 0.8649], ["O", 0.1517, 0.8721, 0.8135], ["O", 0.5995, 0.9492, 0.8439], ["Dy", 0.5199, 0.7344, 0.8675], ["O", 0.6942, 0.2054, 0.72], ["O", 0.9918, 0.5136, 0.9637], ["O", 0.9987, 0.5135, 0.6369], ["O", 0.94, 0.5854, 0.8465], ["Dy", 0.3083, 0.4562, 0.9344], ["O", 0.0535, 0.3956, 0.8614], ["O", 0.2302, 0.4075, 0.8037], ["Dy", 0.974, 0.9782, 0.7379], ["O", 0.2129, 0.2407, 0.6984], ["O", 0.8657, 0.018, 0.7005], ["O", 0.3434, 0.6391, 0.902], ["O", 0.6581, 0.383, 0.911], ["O", 0.6739, 0.0927, 0.7802], ["O", 0.4883, 0.1997, 0.685], ["Dy", 0.6331, 0.6183, 0.7541], ["O", 0.1798, 0.3578, 0.6388], ["Ga", 0.8297, 0.4973, 0.6523], ["Ga", 0.3257, 0.6102, 0.8055], ["O", 0.1695, 0.8361, 0.6378], ["O", 0.8264, 0.6548, 0.9643], ["Ga", 0.8956, 0.3924, 0.8445], ["O", 0.3723, 0.301, 0.9131], ["O", 0.32, 0.1759, 0.6378], ["O", 0.064, 0.8974, 0.6955], ["O", 0.3911, 0.5814, 0.6841], ["O", 0.8314, 0.175, 0.9623], ["O", 0.0358, 0.8132, 0.7576], ["O", 0.482, 0.3892, 0.7736], ["Dy", 0.0236, 0.1707, 0.865], ["O", 0.8264, 0.1857, 0.8974], ["O", 0.789, 0.7278, 0.7164], ["Dy", 0.8346, 0.8288, 0.6723], ["O", 0.6798, 0.3319, 0.6366], ["O", 0.8329, 0.161, 0.6379], ["Dy", 0.9644, 0.6781, 0.7191], ["Dy", 0.173, 0.5352, 0.6703], ["Ga", 0.292, 0.6827, 0.7437], ["Dy", 0.8667, 0.692, 0.8814], ["Dy", 0.0229, 0.1781, 0.6694], ["O", 0.9732, 0.8324, 0.9176], ["O", 0.1608, 0.8379, 0.9619], ["Dy", 0.2727, 0.0041, 0.6692], ["O", 0.1776, 0.8496, 0.8716], ["O", 0.1549, 0.3252, 0.9643], ["Dy", 0.2979, 0.3484, 0.7415], ["O", 0.6311, 0.9052, 0.9013], ["O", 0.4934, 0.0052, 0.9636], ["Ga", 0.4945, 0.7543, 0.6638], ["O", 0.004, 0.0086, 0.9643], ["O", 0.7048, 0.2539, 0.8464], ["O", 0.5304, 0.3721, 0.8307], ["O", 0.7489, 0.8851, 0.7605], ["Dy", 0.3218, 0.2501, 0.8066], ["O", 0.3386, 0.6882, 0.6367], ["O", 0.5187, 0.5119, 0.6359], ["Dy", 0.6498, 0.2715, 0.7975], ["Dy", 0.7347, 0.9585, 0.8053], ["Ga", 0.6574, 0.0823, 0.8766], ["Dy", 0.2627, 0.953, 0.7699], ["Dy", 0.6577, 0.1361, 0.6679], ["O", 0.9711, 0.5786, 0.9096], ["Dy", 0.4725, 0.8345, 0.9379], ["O", 0.4854, 0.009, 0.6375], ["O", 0.5592, 0.9123, 0.6881], ["O", 0.3339, 0.6451, 0.9638], ["Ga", 0.6245, 0.3354, 0.7111], ["O", 0.2204, 0.1443, 0.85], ["O", 0.9859, 0.3421, 0.6867], ["Dy", 0.9283, 0.3641, 0.7301], ["O", 0.806, 0.4726, 0.6917], ["O", 0.6613, 0.8463, 0.9621], ["O", 0.5279, 0.4355, 0.7166], ["O", 0.7592, 0.6293, 0.7972], ["Dy", 0.831, 0.3523, 0.9322], ["O", 0.92, 0.3951, 0.8027], ["O", 0.1367, 0.6032, 0.7169], ["Dy", 0.4095, 0.3753, 0.6714], ["O", 0.4228, 0.0995, 0.8039], ["O", 0.6626, 0.3293, 0.9655], ["Ga", 0.5177, 0.3367, 0.9434]]}, "structure_after_r2scan": {"lattice_angstrom": [[9.228, 5.328, 0.0], [-9.228, 5.328, 0.0], [0.0, 0.0, 45.552]], "sites_fractional": [["Si", 0.0023, 0.5022, 0.6006], ["Si", 0.1672, 0.8334, 0.6026], ["Si", 0.9991, 0.9984, 0.6026], ["Si", 0.1711, 0.3393, 0.6026], ["Si", 0.3361, 0.671, 0.6009], ["Si", 0.3312, 0.1691, 0.6017], ["Si", 0.5049, 0.5036, 0.601], ["Si", 0.6666, 0.832, 0.6022], ["Si", 0.4954, 0.0008, 0.6019], ["Si", 0.6655, 0.33, 0.6005], ["Si", 0.8341, 0.6677, 0.6012], ["Si", 0.8342, 0.1653, 0.6024], ["C", 0.168, 0.6679, 0.5877], ["C", 0.331, 0.0016, 0.5878], ["C", 0.1644, 0.1684, 0.5887], ["C", 0.3362, 0.5032, 0.588], ["C", 0.5023, 0.8364, 0.5883], ["C", 0.5002, 0.3332, 0.5878], ["C", 0.6699, 0.6695, 0.5874], ["C", 0.8333, 0.9988, 0.5886], ["C", 0.6668, 0.1647, 0.588], ["C", 0.8333, 0.5001, 0.5879], ["C", 0.0007, 0.8335, 0.5884], ["C", 0.0013, 0.3342, 0.5887], ["Si", 0.167, 0.667, 0.5463], ["Si", 0.3327, 0.0003, 0.5465], ["Si", 0.1658, 0.1668, 0.5468], ["Si", 0.3335, 0.5003, 0.5465], ["Si", 0.5008, 0.8341, 0.5465], ["Si", 0.4997, 0.3328, 0.5463], ["Si", 0.6675, 0.6676, 0.5462], ["Si", 0.8331, 0.9994, 0.5468], ["Si", 0.6665, 0.1658, 0.5465], ["Si", 0.8332, 0.5001, 0.5462], ["Si", 0.0001, 0.8336, 0.5466], ["Si", 0.0004, 0.3332, 0.5467], ["C", 0.1667, 0.5, 0.5326], ["C", 0.3333, 0.8333, 0.5326], ["C", 0.1667, 1.0, 0.5326], ["C", 0.3333, 0.3333, 0.5326], ["C", 0.5, 0.6667, 0.5326], ["C", 0.5, 0.1667, 0.5326], ["C", 0.6667, 0.5, 0.5326], ["C", 0.8333, 0.8333, 0.5326], ["C", 0.6667, 1.0, 0.5326], ["C", 0.8333, 0.3333, 0.5326], ["C", 0.0, 0.6667, 0.5326], ["C", 0.0, 0.1667, 0.5326], ["Si", 0.1667, 0.5, 0.491], ["Si", 0.3333, 0.8333, 0.491], ["Si", 0.1667, 1.0, 0.491], ["Si", 0.3333, 0.3333, 0.491], ["Si", 0.5, 0.6667, 0.491], ["Si", 0.5, 0.1667, 0.491], ["Si", 0.6667, 0.5, 0.491], ["Si", 0.8333, 0.8333, 0.491], ["Si", 0.6667, 1.0, 0.491], ["Si", 0.8333, 0.3333, 0.491], ["Si", 0.0, 0.6667, 0.491], ["Si", 0.0, 0.1667, 0.491], ["C", 0.1667, 0.6667, 0.4772], ["C", 0.3333, 0.0, 0.4772], ["C", 0.1667, 0.1667, 0.4772], ["C", 0.3333, 0.5, 0.4772], ["C", 0.5, 0.8333, 0.4772], ["C", 0.5, 0.3333, 0.4772], ["C", 0.6667, 0.6667, 0.4772], ["C", 0.8333, 0.0, 0.4772], ["C", 0.6667, 0.1667, 0.4772], ["C", 0.8333, 0.5, 0.4772], ["C", 0.0, 0.8333, 0.4772], ["C", 0.0, 0.3333, 0.4772], ["Si", 0.1667, 0.6667, 0.4358], ["Si", 0.3333, 0.0, 0.4358], ["Si", 0.1667, 0.1667, 0.4358], ["Si", 0.3333, 0.5, 0.4358], ["Si", 0.5, 0.8333, 0.4358], ["Si", 0.5, 0.3333, 0.4358], ["Si", 0.6667, 0.6667, 0.4358], ["Si", 0.8333, 0.0, 0.4358], ["Si", 0.6667, 0.1667, 0.4358], ["Si", 0.8333, 0.5, 0.4358], ["Si", 0.0, 0.8333, 0.4358], ["Si", 0.0, 0.3333, 0.4358], ["C", 1.0, 0.5, 0.4221], ["C", 0.1667, 0.8333, 0.4221], ["C", 0.0, 0.0, 0.4221], ["C", 0.1667, 0.3333, 0.4221], ["C", 0.3333, 0.6667, 0.4221], ["C", 0.3333, 0.1667, 0.4221], ["C", 0.5, 0.5, 0.4221], ["C", 0.6667, 0.8333, 0.4221], ["C", 0.5, 1.0, 0.4221], ["C", 0.6667, 0.3333, 0.4221], ["C", 0.8333, 0.6667, 0.4221], ["C", 0.8333, 0.1667, 0.4221], ["Si", 1.0, 0.5, 0.3805], ["Si", 0.1667, 0.8333, 0.3805], ["Si", 0.0, 0.0, 0.3805], ["Si", 0.1667, 0.3333, 0.3805], ["Si", 0.3333, 0.6667, 0.3805], ["Si", 0.3333, 0.1667, 0.3805], ["Si", 0.5, 0.5, 0.3805], ["Si", 0.6667, 0.8333, 0.3805], ["Si", 0.5, 1.0, 0.3805], ["Si", 0.6667, 0.3333, 0.3805], ["Si", 0.8333, 0.6667, 0.3805], ["Si", 0.8333, 0.1667, 0.3805], ["C", 0.1667, 0.6667, 0.3667], ["C", 0.3333, 0.0, 0.3667], ["C", 0.1667, 0.1667, 0.3667], ["C", 0.3333, 0.5, 0.3667], ["C", 0.5, 0.8333, 0.3667], ["C", 0.5, 0.3333, 0.3667], ["C", 0.6667, 0.6667, 0.3667], ["C", 0.8333, 0.0, 0.3667], ["C", 0.6667, 0.1667, 0.3667], ["C", 0.8333, 0.5, 0.3667], ["C", 0.0, 0.8333, 0.3667], ["C", 0.0, 0.3333, 0.3667], ["H", 0.1667, 0.6667, 0.3432], ["H", 0.3333, 0.0, 0.3432], ["H", 0.1667, 0.1667, 0.3432], ["H", 0.3333, 0.5, 0.3432], ["H", 0.5, 0.8333, 0.3432], ["H", 0.5, 0.3333, 0.3432], ["H", 0.6667, 0.6667, 0.3432], ["H", 0.8333, 0.0, 0.3432], ["H", 0.6667, 0.1667, 0.3432], ["H", 0.8333, 0.5, 0.3432], ["H", 0.0, 0.8333, 0.3432], ["H", 0.0, 0.3333, 0.3432], ["Si", 0.9982, 0.501, 0.9999], ["Si", 0.1666, 0.8338, 0.9993], ["Si", 0.9992, 0.9993, 0.0003], ["Si", 0.162, 0.3293, 0.9999], ["Si", 0.3316, 0.6608, 0.0001], ["Si", 0.3352, 0.1673, 0.0006], ["Si", 0.4991, 0.4973, 0.9999], ["Si", 0.6651, 0.8345, 0.9987], ["Si", 0.4982, 0.0014, 0.9993], ["Si", 0.6665, 0.3321, 0.0018], ["Si", 0.8308, 0.6635, 0.9996], ["Si", 0.8321, 0.1682, 0.9992], ["C", 0.167, 0.6668, 0.0129], ["C", 0.3318, 0.9994, 0.0135], ["C", 0.1667, 0.1654, 0.0138], ["C", 0.3319, 0.4959, 0.0137], ["C", 0.4978, 0.8322, 0.0129], ["C", 0.5003, 0.3334, 0.0144], ["C", 0.6647, 0.6668, 0.0125], ["C", 0.8321, 0.0004, 0.013], ["C", 0.6657, 0.165, 0.0139], ["C", 0.8323, 0.4992, 0.0146], ["C", 0.9988, 0.8317, 0.0134], ["C", 0.9981, 0.3337, 0.0134], ["Si", 0.1668, 0.6669, 0.0549], ["Si", 0.3327, 0.9995, 0.0551], ["Si", 0.1667, 0.1664, 0.0551], ["Si", 0.3332, 0.4991, 0.0552], ["Si", 0.4996, 0.8332, 0.0547], ["Si", 0.4999, 0.3335, 0.0556], ["Si", 0.6661, 0.6668, 0.0547], ["Si", 0.8328, 0.0001, 0.0548], ["Si", 0.6667, 0.166, 0.0552], ["Si", 0.8333, 0.4998, 0.0555], ["Si", 0.9999, 0.833, 0.0549], ["Si", 0.9993, 0.3333, 0.055], ["C", 0.1667, 0.5, 0.069], ["C", 0.3333, 0.8333, 0.069], ["C", 0.1667, 1.0, 0.069], ["C", 0.3333, 0.3333, 0.069], ["C", 0.5, 0.6667, 0.069], ["C", 0.5, 0.1667, 0.069], ["C", 0.6667, 0.5, 0.069], ["C", 0.8333, 0.8333, 0.069], ["C", 0.6667, 1.0, 0.069], ["C", 0.8333, 0.3333, 0.069], ["C", 0.0, 0.6667, 0.069], ["C", 0.0, 0.1667, 0.069], ["Si", 0.1667, 0.5, 0.1105], ["Si", 0.3333, 0.8333, 0.1105], ["Si", 0.1667, 1.0, 0.1105], ["Si", 0.3333, 0.3333, 0.1105], ["Si", 0.5, 0.6667, 0.1105], ["Si", 0.5, 0.1667, 0.1105], ["Si", 0.6667, 0.5, 0.1105], ["Si", 0.8333, 0.8333, 0.1105], ["Si", 0.6667, 1.0, 0.1105], ["Si", 0.8333, 0.3333, 0.1105], ["Si", 0.0, 0.6667, 0.1105], ["Si", 0.0, 0.1667, 0.1105], ["C", 0.1667, 0.6667, 0.1244], ["C", 0.3333, 0.0, 0.1244], ["C", 0.1667, 0.1667, 0.1244], ["C", 0.3333, 0.5, 0.1244], ["C", 0.5, 0.8333, 0.1244], ["C", 0.5, 0.3333, 0.1244], ["C", 0.6667, 0.6667, 0.1244], ["C", 0.8333, 0.0, 0.1244], ["C", 0.6667, 0.1667, 0.1244], ["C", 0.8333, 0.5, 0.1244], ["C", 0.0, 0.8333, 0.1244], ["C", 0.0, 0.3333, 0.1244], ["Si", 0.1667, 0.6667, 0.1658], ["Si", 0.3333, 0.0, 0.1658], ["Si", 0.1667, 0.1667, 0.1658], ["Si", 0.3333, 0.5, 0.1658], ["Si", 0.5, 0.8333, 0.1658], ["Si", 0.5, 0.3333, 0.1658], ["Si", 0.6667, 0.6667, 0.1658], ["Si", 0.8333, 0.0, 0.1658], ["Si", 0.6667, 0.1667, 0.1658], ["Si", 0.8333, 0.5, 0.1658], ["Si", 0.0, 0.8333, 0.1658], ["Si", 0.0, 0.3333, 0.1658], ["C", 1.0, 0.5, 0.1795], ["C", 0.1667, 0.8333, 0.1795], ["C", 0.0, 0.0, 0.1795], ["C", 0.1667, 0.3333, 0.1795], ["C", 0.3333, 0.6667, 0.1795], ["C", 0.3333, 0.1667, 0.1795], ["C", 0.5, 0.5, 0.1795], ["C", 0.6667, 0.8333, 0.1795], ["C", 0.5, 1.0, 0.1795], ["C", 0.6667, 0.3333, 0.1795], ["C", 0.8333, 0.6667, 0.1795], ["C", 0.8333, 0.1667, 0.1795], ["Si", 1.0, 0.5, 0.2211], ["Si", 0.1667, 0.8333, 0.2211], ["Si", 0.0, 0.0, 0.2211], ["Si", 0.1667, 0.3333, 0.2211], ["Si", 0.3333, 0.6667, 0.2211], ["Si", 0.3333, 0.1667, 0.2211], ["Si", 0.5, 0.5, 0.2211], ["Si", 0.6667, 0.8333, 0.2211], ["Si", 0.5, 1.0, 0.2211], ["Si", 0.6667, 0.3333, 0.2211], ["Si", 0.8333, 0.6667, 0.2211], ["Si", 0.8333, 0.1667, 0.2211], ["C", 0.1667, 0.6667, 0.2349], ["C", 0.3333, 0.0, 0.2349], ["C", 0.1667, 0.1667, 0.2349], ["C", 0.3333, 0.5, 0.2349], ["C", 0.5, 0.8333, 0.2349], ["C", 0.5, 0.3333, 0.2349], ["C", 0.6667, 0.6667, 0.2349], ["C", 0.8333, 0.0, 0.2349], ["C", 0.6667, 0.1667, 0.2349], ["C", 0.8333, 0.5, 0.2349], ["C", 0.0, 0.8333, 0.2349], ["C", 0.0, 0.3333, 0.2349], ["H", 0.1667, 0.6667, 0.2584], ["H", 0.3333, 0.0, 0.2584], ["H", 0.1667, 0.1667, 0.2584], ["H", 0.3333, 0.5, 0.2584], ["H", 0.5, 0.8333, 0.2584], ["H", 0.5, 0.3333, 0.2584], ["H", 0.6667, 0.6667, 0.2584], ["H", 0.8333, 0.0, 0.2584], ["H", 0.6667, 0.1667, 0.2584], ["H", 0.8333, 0.5, 0.2584], ["H", 0.0, 0.8333, 0.2584], ["H", 0.0, 0.3333, 0.2584], ["O", 0.0516, 0.1228, 0.9087], ["O", 0.5354, 0.6702, 0.8133], ["Dy", 0.9808, 0.6316, 0.7947], ["Ga", 0.624, 0.5622, 0.8256], ["Dy", 0.6404, 0.9723, 0.734], ["O", 0.0598, 0.2734, 0.7544], ["O", 0.4095, 0.579, 0.7512], ["Ga", 0.1131, 0.9312, 0.8467], ["Ga", 0.9915, 0.6887, 0.9437], ["O", 0.2125, 0.1113, 0.7624], ["O", 0.8347, 0.659, 0.6384], ["O", 0.3484, 0.1753, 0.9643], ["Dy", 0.1662, 0.0367, 0.9327], ["Dy", 0.3789, 0.9267, 0.84], ["O", 0.3251, 0.6931, 0.8414], ["Ga", 0.0432, 0.2997, 0.7942], ["O", 0.4804, 0.0639, 0.8794], ["Dy", 0.4967, 0.2773, 0.8765], ["O", 0.2271, 0.6589, 0.7824], ["Dy", 0.8441, 0.02, 0.9329], ["O", 0.4927, 0.4813, 0.9628], ["O", 0.4042, 0.8711, 0.7425], ["O", 0.956, 0.132, 0.8159], ["O", 0.9917, 0.9902, 0.6391], ["O", 0.9326, 0.8959, 0.8554], ["Dy", 0.1518, 0.6142, 0.8776], ["O", 0.6646, 0.8204, 0.6392], ["O", 0.8531, 0.4928, 0.7525], ["O", 0.6483, 0.6124, 0.8654], ["O", 0.1597, 0.8641, 0.8128], ["O", 0.6067, 0.943, 0.8438], ["Dy", 0.5272, 0.73, 0.8682], ["O", 0.7021, 0.1992, 0.7189], ["O", 0.9913, 0.5107, 0.9639], ["O", 0.0004, 0.5096, 0.6374], ["O", 0.9484, 0.5766, 0.846], ["Dy", 0.3109, 0.4556, 0.935], ["O", 0.0578, 0.3848, 0.8613], ["O", 0.2403, 0.3971, 0.8053], ["Dy", 0.9778, 0.9643, 0.7377], ["O", 0.2194, 0.2277, 0.6973], ["O", 0.8685, 0.0121, 0.7014], ["O", 0.3481, 0.6372, 0.9019], ["O", 0.6524, 0.3732, 0.9109], ["O", 0.6864, 0.095, 0.7787], ["O", 0.4898, 0.1899, 0.6855], ["Dy", 0.6398, 0.6044, 0.7542], ["O", 0.1797, 0.3539, 0.6392], ["Ga", 0.8306, 0.4926, 0.6519], ["Ga", 0.3343, 0.6003, 0.8062], ["O", 0.1691, 0.8343, 0.6381], ["O", 0.8292, 0.6537, 0.9642], ["Ga", 0.9031, 0.3833, 0.8433], ["O", 0.3703, 0.2983, 0.9129], ["O", 0.3229, 0.177, 0.6377], ["O", 0.0637, 0.8899, 0.6959], ["O", 0.3928, 0.5718, 0.6842], ["O", 0.8312, 0.1751, 0.9628], ["O", 0.0425, 0.8005, 0.7576], ["O", 0.4928, 0.3655, 0.7724], ["Dy", 0.0361, 0.1625, 0.8644], ["O", 0.824, 0.1843, 0.8982], ["O", 0.7957, 0.7227, 0.717], ["Dy", 0.8371, 0.8235, 0.6722], ["O", 0.6773, 0.3284, 0.6371], ["O", 0.8353, 0.1594, 0.6384], ["Dy", 0.9697, 0.6691, 0.7185], ["Dy", 0.1748, 0.5286, 0.6702], ["Ga", 0.3027, 0.6694, 0.7439], ["Dy", 0.8755, 0.6866, 0.881], ["Dy", 0.0261, 0.1725, 0.6694], ["O", 0.9808, 0.8253, 0.9173], ["O", 0.1619, 0.8359, 0.9624], ["Dy", 0.2708, 0.0046, 0.6686], ["O", 0.1849, 0.8385, 0.8708], ["O", 0.1549, 0.3239, 0.9643], ["Dy", 0.3066, 0.3325, 0.7404], ["O", 0.6362, 0.9008, 0.9014], ["O", 0.4937, 0.0027, 0.9636], ["Ga", 0.4958, 0.7437, 0.6632], ["O", 0.0012, 0.0056, 0.9644], ["O", 0.7119, 0.2466, 0.8443], ["O", 0.5273, 0.3644, 0.8311], ["O", 0.7548, 0.876, 0.761], ["Dy", 0.3255, 0.2357, 0.8058], ["O", 0.339, 0.6835, 0.637], ["O", 0.5201, 0.5137, 0.636], ["Dy", 0.6529, 0.2726, 0.7959], ["Dy", 0.741, 0.9597, 0.8045], ["Ga", 0.6632, 0.0811, 0.8755], ["Dy", 0.2716, 0.9404, 0.7695], ["Dy", 0.6554, 0.1244, 0.6674], ["O", 0.9746, 0.5716, 0.9094], ["Dy", 0.4758, 0.8335, 0.938], ["O", 0.4832, 0.0045, 0.6376], ["O", 0.5625, 0.9016, 0.6877], ["O", 0.3366, 0.645, 0.9639], ["Ga", 0.6315, 0.328, 0.7101], ["O", 0.2316, 0.1355, 0.8505], ["O", 0.9946, 0.3366, 0.6883], ["Dy", 0.9355, 0.3558, 0.7314], ["O", 0.8113, 0.4674, 0.6914], ["O", 0.662, 0.8461, 0.9623], ["O", 0.5359, 0.4291, 0.7159], ["O", 0.762, 0.607, 0.7977], ["Dy", 0.8278, 0.3484, 0.9326], ["O", 0.9332, 0.3903, 0.8014], ["O", 0.1435, 0.5951, 0.7179], ["Dy", 0.4158, 0.3705, 0.6707], ["O", 0.4308, 0.0901, 0.8035], ["O", 0.662, 0.3285, 0.9657], ["Ga", 0.5159, 0.3327, 0.9435]]}, "definitions": "The barrier for holes is the channel's valence edge less the insulator's, and that for electrons is the insulator's conduction edge less the channel's. By our own rule, the glass's valence edge passes over one filled level for every 20 anions, which in oxides usually puts it 0.2 to 0.7 eV under the highest, and with nitrogen can put it further. Its conduction edge passes over up to as many empty levels that are spread over fewer than ten atoms.", "run_times": ["r²SCAN and HSE06 on the channel's crystal in our DFT code (8 atoms): 8 s on 16 vCPUs (Intel Xeon).", "melt, quench and vibrations of the glass with PET-MAD, 6 runs (100 atoms): 1,215 to 1,821 s each on 4 vCPUs (AMD EPYC, Intel Xeon).", "r²SCAN relaxation of the glass in our DFT code, 6 runs (100 atoms): 254 to 564 s each on 16 vCPUs (AMD EPYC, Intel Xeon).", "levels of the glass in our DFT code, once with HSE06 and twice with dielectric-dependent PBE0, 6 runs (100 atoms): 234 to 419 s each on 16 vCPUs (AMD EPYC).", "melt and quench of the insulator on the channel with PET-MAD, 10 runs (280 atoms): 932 to 1,899 s each on 16 vCPUs (AMD EPYC).", "r²SCAN relaxation of the stack in our DFT code, 10 runs (376 atoms): 204 to 371 s each on 16 vCPUs (AMD EPYC)."]}